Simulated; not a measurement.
{"fragment": "HCOO", "formula": "CHO2", "covered_by": "CO*, 4 in the cell, or 3.9 a nm²", "face": "Ir(111)", "about": "Part of a network of reactions for the thermal atomic layer deposition of Ir on itself. The slab was cut from the crystal at rev-vdW-DF2's lattice (a = 3.859 Å), and is 11.1 Å thick, with its lowest 67% of atoms held. In rev-vdW-DF2's tests of this slab with Cl, CO and an adatom, a finer k-mesh than the energies' moved an energy of adsorption by up to 0.02 eV (1.0%), a wider cell (where the site was the same) by 0.05 eV (2.3%), and more held layers by 0.06 eV (2.9%), where the percentages are of those energies' mean size.", "method": "Plane-wave PAW DFT in our DFT code. rev-vdW-DF2 made the structures and vibrations, from starts that learned potentials proposed, and r²SCAN+rVV10, optB88-vdW and RPBE are single points on those structures. optB88-vdW is close kin to rev-vdW-DF2, so their agreement shows little. RPBE has no dispersion, so it binds large fragments too weakly, to the slab and to each other. A star marks what is adsorbed. Energies are electronic, with no zero-point energy unless they say so. PET-MAD ran with D3 dispersion. The slab is Ir96, with its lowest 64 atoms held, in a cell of 1.03 nm² by 27.5 Å, with a dipole correction. Its k-mesh is 2×2 shifted for structures and 3×3 shifted for energies, which are extrapolated from a Gaussian smearing of 0.2 eV. Each energy had a search for lower electronic states. rev-vdW-DF2's also tested for a magnet, and the other methods have spin only where it found one. In a bond or a structure the slab's atoms are marked (s) and the layer's (l), and z is from the slab's highest atom under the layer alone. Atoms count as bonded within 1.22 times the sum of their covalent radii plus 0.1 Å, and hollows of different stacking aren't told apart. Wavenumbers are with the slab held still, so by the reduced mass the stretch of a bond to one of its atoms is too low, by up to about half where that atom is much the lighter. The layer is held still too, so the stretch of a heavy atom's bond to one of its light atoms can be several times too low. The layer's copies are spectators, and whatever the equation names is added to them. Every structure has that same count, which stay whole on the slab but are arranged anew, and its energy is taken against the layer alone, as its own search arranged it, which needn't be the lowest way. What is added can squeeze the spectators into the rest of a small cell, which can cost more than on a wide face at this coverage. Only a metal atom that is added, bare or in a complex, may bond to spectators, and not if one of its ligands is their like. Any other bond to one counts as another species, and so as another step. Whether such a layer would form, or last at a process's temperature, isn't tested here.", "the_layer_alone_in_rev-vdW-DF2": {"copies_by_their_bonds": {"C to 1 Ir": 4}}, "known_errors": ["Against 9 binding energies of H, O and small molecules on Ru, Rh and Ir, derived from measurements, the mean absolute error was 0.33 eV (29% of the mean size) in rev-vdW-DF2, 0.49 (43%) in r²SCAN+rVV10, 0.33 (29%) in optB88-vdW and 0.29 (25%) in RPBE. In rev-vdW-DF2, all of them were too strong. RPBE's error is mostly that of NH₃ and two alkanes, which it binds too weakly or not at all. In rev-vdW-DF2, 7 differences between them of over 0.2 eV (0.61 on average) were 25% off, and 100% had the right sign. So rev-vdW-DF2 missed our pass mark (0.2 eV and 25%, with differences under 50% off and 85% right in sign). Trends between faces are barely tested. No measured case had a halogen, a precursor or a large ligand, or was on Mo or a compound.", "That check is of clean faces. Among spectators only two values were checked, water's binding among O on Ru and CO's barrier to burning among O on Rh (with 0.44 of a layer, against the measured 0.5), and the mean absolute error was 0.18 eV (20% of the mean size) in rev-vdW-DF2, 0.33 (37%) in r²SCAN+rVV10, 0.18 (21%) in optB88-vdW and 0.27 (30%) in RPBE. These are too few for a pass.", "A lower arrangement may exist. A fragment that is no step's reactant has seldom had such a start.", "Of 161 random states and tops on covered faces, a search twice as long from another seed found one lower by over 0.1 eV for 29 (18%), by 1.12 eV at most, and only a higher one for 25. It found one for 1 of the 2 that had none.", "In 14 random cases with no spin in the narrower cells, VASP's r²SCAN+rVV10 gave the saddles' heights over their two ends within 0.008 eV of this program's on average (1.0% of their mean size), and 0.04 eV at worst."], "search": "The learned potential PET-MAD relaxed 72 starts, and then 32 changes to the lowest. Another learned potential relaxed the lowest again. DFT relaxed 4 of the proposed structures.", "reaction": "2 H2O(g) + CH4(g) → HCOO* + 3.5 H2(g)", "its_energy_eV": {"covered": {"rev-vdW-DF2": 1.24, "r²SCAN+rVV10": 1.23, "optB88-vdW": 1.12, "RPBE": 2.32, "range": "1.20 eV, 81% of their mean size (0.12 eV without RPBE)", "signs": "agree"}, "clean": {"rev-vdW-DF2": 1.11, "r²SCAN+rVV10": 1.13, "optB88-vdW": 0.99, "RPBE": 2.03}}, "rise_from_the_clean_face_eV": {"rev-vdW-DF2": 0.13, "r²SCAN+rVV10": 0.1, "optB88-vdW": 0.12, "RPBE": 0.29, "range": "0.19 eV, 119% of their mean size (0.03 eV without RPBE)", "signs": "agree"}, "in_rev-vdW-DF2": {"bonded": "O to 1 Ir (×2)", "bonded_on_the_clean_face": "O to 1 Ir (×2)", "bonds_to_the_slab_Å": {"O1–Ir(s)": [2.12], "O4–Ir(s)": [2.11]}, "own_bonds_Å": {"O1–C2": 1.27, "C2–H3": 1.1, "C2–O4": 1.27}, "bader_charge_e": -0.48, "bader_charges_e": {"O1": -1.07, "C2": 1.56, "H3": 0.1, "O4": -1.07}, "work_function_eV": {"the_layer_alone": 5.99, "with_it": 5.64}, "wavenumbers_cm-1": "106 146 157 325 356 370 755 955 1292 1319 1492 2972", "to_the_nearest_spectators_Å": ["O4–C(l) 2.98", "O1–C(l) 2.99", "O1–C(l) 4.65"], "structure_Å": "O1 0.00 0.00 1.91; C2 0.55 -1.00 2.47; H3 0.56 -0.99 3.57; O4 1.09 -2.00 1.92; Ir(s) -0.15 0.15 -0.19; Ir(s) 1.18 -2.20 -0.19; C(l) 2.39 -4.69 1.82; C(l) -2.99 0.15 1.83; C(l) 3.92 2.50 1.84"}, "run_times": ["a search for a fragment's layers with the learned potential PET-MAD (136 atoms): 3,047 s on 16 vCPUs (AMD EPYC).", "anneals by molecular dynamics, and relaxations with a learned potential, and not DFT (104 atoms): 102 s on one shared H100.", "relaxations with a learned potential, and not DFT, 2 runs (104 to 108 atoms): 1 s each on one shared H100.", "rev-vdW-DF2 relaxation of a slab in our DFT code, 9 runs (104 to 108 atoms): 62 to 183 s each on 16 vCPUs (AMD EPYC, Intel Xeon).", "rev-vdW-DF2 single point on a slab in our DFT code, with a search for lower electronic states, 3 runs (104 to 108 atoms): 61 to 1,019 s each on 16 vCPUs (AMD EPYC, Intel Xeon).", "a search for a fragment's poses with the learned potential PET-MAD (100 atoms): 821 s on 16 vCPUs (AMD EPYC).", "a search for a fragment's poses among spectators with the learned potential PET-MAD (108 atoms): 294 s on 16 vCPUs (Intel Xeon).", "r²SCAN+rVV10 single point on a slab in our DFT code, with a search for lower electronic states, 2 runs (104 to 108 atoms): 226 to 281 s each on 16 vCPUs (AMD EPYC).", "optB88-vdW single point on a slab in our DFT code, with a search for lower electronic states, 2 runs (104 to 108 atoms): 69 to 120 s each on 16 vCPUs (AMD EPYC, Intel Xeon).", "RPBE single point on a slab in our DFT code, with a search for lower electronic states, 2 runs (104 to 108 atoms): 55 to 269 s each on 16 vCPUs (AMD EPYC, Intel Xeon).", "rev-vdW-DF2 force constants of an adsorbate by finite differences in our DFT code (108 atoms): 729 s on 16 vCPUs (AMD EPYC)."]}